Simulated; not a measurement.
{"property": "how strain changes a hop's barrier", "host": "monoclinic HfO2", "formula": "HfO2", "defect": "an interstitial He", "symbol": "He_i", "method": "Plane-wave PAW DFT, in a supercell of 144 sites with one k-point away from Γ, Gaussian smearing of 0.01 eV and no symmetry, at 0 K and without vibrations, dispersion or spin–orbit coupling. The starts are the lowest form and the highest saddle of the lowest path for long-range travel that a search with elastic bands had found in r²SCAN, without strain and with an older build. r²SCAN relaxed the atoms to 0.005 eV/Å without strain, and to 0.01 at each strain of the series. The saddle, to twice those forces, came from a minimum-mode search that tested its curvature and order once but not its ends, and was mostly followed by relaxations across that mode and our own Newton steps along it. HSE06 and PBEsol each moved the atoms again, without strain. Each method has its own lattice and elastic constants, and its cutoff's middle is 570 eV in r²SCAN, 510 eV in HSE06 and 510 eV in PBEsol. Each relaxed cell was searched for lower electronic states. A strained one starts from the unstrained structure and magnetic order, so another form may come lower under strain. Dipoles come from the stress less the perfect supercell's, averaged over the defect's own symmetry.", "known_error": "This kind missed its check against measurements. The main methods missed five measured migration volumes, all small, by 93% of their mean size on average. Only one was in a host with a gap, germanium, where r²SCAN has the right sign but over twice the size. No saddle's anisotropy was checked. A migration volume can depend on the supercell's size, mostly in oxides and Ge. In r²SCAN a larger supercell changed 13 of 77 migration volumes by over 10% and 0.5 Å³, with a median of 19% among those. Ten of them were among the 32 in oxides, and two among the five in Ge.", "definitions": "Strain and stress are positive in tension. The conventional cell's a lies along x and its b in the plane of x and y, and tensors are listed as xx, yy, zz, yz, xz and xy. The elastic dipole is minus the formation energy's slope in the strain, with the atoms' chemical potentials fixed. The relaxation volume is that energy's slope in the pressure, where 1 Å³ is 6.24 meV/GPa. It's the crystal's change of volume at a fixed number of sites. An atom's listed neighbours are only its nearest, and may leave out bonds that are over about a tenth longer. The barrier is the saddle's energy over the lowest form's, which needn't lie beside it, and leaves out the defect's formation. The migration dipole is the saddle's less the mean over the lowest form's orientations, and a positive migration volume means that pressure raises the barrier. Under biaxial strain the crystal is a film on the named plane with a free face, and under uniaxial stress a bar along the named direction with free sides, both by linear elasticity.", "notes": ["This charge needn't be the stable one at a given Fermi level.", "Without strain, one such path runs only within one plane, or any equivalent one, and the search found none as low that spreads further."], "host_crystal": {"space_group": "P2_1/c", "a_b_c_Å": {"r²SCAN": [5.113, 5.182, 5.295], "HSE06": [5.127, 5.174, 5.302], "PBEsol": [5.096, 5.177, 5.271]}, "β_in_r²SCAN_degrees": 99.5, "volume_per_atom_Å3": {"r²SCAN": 11.53, "HSE06": 11.56, "PBEsol": 11.43}, "bulk_modulus_GPa": {"r²SCAN": 195, "HSE06": 209, "PBEsol": 185}, "elastic_constants_in_r²SCAN_GPa": {"C11": 346, "C12": 180, "C13": 97, "C15": 48, "C22": 431, "C23": 173, "C25": -9, "C33": 280, "C35": 8, "C44": 96, "C46": -11, "C55": 100, "C66": 142}, "band_gap_eV": {"r²SCAN": 4.59, "HSE06": 5.72, "PBEsol": 3.97}, "gap_under_pressure_meV_per_GPa": {"r²SCAN": 5.4, "HSE06": 0.4, "PBEsol": 9.3}}, "lowest_form": {"charge": 0, "net_spin_μB": 0, "structure_in_r²SCAN": {"point_group_within_0.1_Å": "1", "in_words": "One He lies between the sites, with 1 Hf at 2.08 Å and 5 O at 2.08 to 2.26 Å.", "nearest_atoms_Å": ["He 0.00 0.00 0.00", "O -0.64 1.08 1.66", "Hf 1.05 0.35 -1.76", "O -1.16 -1.64 0.64", "O 1.74 -1.17 -0.35", "O -0.10 1.93 -1.07", "O -0.68 -0.74 -2.02"]}, "Bader_charges_and_volumes_in_r²SCAN": "He -0.04 e and 4.8 Å³; the perfect host's Hf +2.73 e and 9.8 Å³; the perfect host's O -1.36 e and 12.4 Å³", "elastic_dipole_eV": {"r²SCAN": [3.2, 4.0, 3.1, 0.2, -0.9, -0.9], "HSE06": [3.0, 4.3, 2.4, 0.1, -0.9, -0.8], "PBEsol": [3.2, 3.7, 3.4, 0.3, -0.8, -0.8]}, "relaxation_volume_Å3": {"r²SCAN": 2.8, "HSE06": 2.3, "PBEsol": 3.1}}, "saddle": {"charge": 0, "net_spin_μB": 0, "structure_in_r²SCAN": {"point_group_within_0.1_Å": "1", "in_words": "One He lies between the sites, with 4 O at 1.86 to 2.03 Å and 1 Hf at 2.00 Å. The host's other largest moves are O by 0.39 Å.", "nearest_atoms_Å": ["He 0.00 0.00 0.00", "O -1.70 0.70 -0.25", "O 1.01 0.90 1.38", "Hf -0.24 -1.17 -1.60", "O 0.57 -1.89 0.30", "O 1.53 -0.10 -1.34"]}, "Bader_charges_and_volumes_in_r²SCAN": "He -0.05 e and 4.2 Å³", "elastic_dipole_eV": {"r²SCAN": [11.8, 9.7, 7.5, 2.6, 0.7, -2.7], "HSE06": [11.7, 9.7, 7.3, 3.0, 0.4, -2.8], "PBEsol": [11.2, 9.4, 7.3, 2.3, 0.7, -2.7]}, "relaxation_volume_Å3": {"r²SCAN": 7.6, "HSE06": 7.2, "PBEsol": 7.7}}, "hop": {"largest_moves_between_its_ends": "He by (-0.4, -2.3, 2.6) Å", "barrier_eV": {"r²SCAN": 1.74, "HSE06": 1.69, "PBEsol": 1.67}, "migration_dipole_eV": {"r²SCAN": [8.5, 5.7, 4.3, 2.6, 1.5, -2.7], "HSE06": [8.7, 5.5, 4.9, 3.0, 1.3, -2.8], "PBEsol": [8.0, 5.7, 3.9, 2.3, 1.5, -2.7]}, "migration_volume_Å3": {"r²SCAN": 4.8, "HSE06": 4.8, "PBEsol": 4.6}, "slopes_of_the_barrier": {"meV_per_%_of_biaxial_strain": {"(0 0 1)": {"r²SCAN": -96, "HSE06": -92, "PBEsol": -97}}, "meV_per_%_of_strain_under_uniaxial_stress": {"[1 0 0]": {"r²SCAN": -51, "HSE06": -53, "PBEsol": -46}}}, "classical_rates_with_an_assumed_prefactor_of_1e13_per_s": {"at_400_°C": {"log10_of_hops_per_s": {"r²SCAN": 0.0, "HSE06": 0.3, "PBEsol": 0.5}, "factor_at_1_GPa_of_pressure": {"r²SCAN": 0.6, "HSE06": 0.6, "PBEsol": 0.61}, "range_of_the_methods_in_decades": 0.5}, "at_1000_°C": {"log10_of_hops_per_s": {"r²SCAN": 6.1, "HSE06": 6.3, "PBEsol": 6.4}, "factor_at_1_GPa_of_pressure": {"r²SCAN": 0.76, "HSE06": 0.76, "PBEsol": 0.77}, "range_of_the_methods_in_decades": 0.3}}}, "agreement_of_the_methods": "Each of the defect's volumes and slopes has 3 methods. Of the 5 that aren't close to zero, they agree on every sign, and their range is a median 7% of the largest size.", "series_in_r²SCAN": {"hydrostatic_pressure": {"volume_change_%": [-1.5, 0.0, 1.5], "pressure_GPa": [2.81, 0.0, -3.03], "lowest_form": {"change_in_formation_energy_meV": [61, 0, -46], "mean_distance_from_He_to_its_1_nearest_Hf_Å": [2.064, 2.08, 2.099]}, "saddle": {"change_in_formation_energy_meV": [136, 0, -142], "mean_distance_from_He_to_its_4_nearest_O_Å": [1.937, 1.955, 1.977]}, "barrier_eV": [1.814, 1.739, 1.642]}, "biaxial_strain_on_(0 0 1)": {"strain_%": [-2.0, -1.0, 0.0, 1.0, 2.0], "stress_GPa": [-8.93, -4.41, 0.0, 4.25, 8.31], "volume_change_per_unit_strain": 1.05, "lowest_form": {"change_in_formation_energy_meV": [114, 50, 0, -42, -78], "mean_distance_from_He_to_its_1_nearest_Hf_Å": [2.094, 2.086, 2.08, 2.077, 2.075]}, "saddle": {"change_in_formation_energy_meV": [263, 136, 0, -147, -305], "mean_distance_from_He_to_its_4_nearest_O_Å": [1.92, 1.935, 1.955, 1.978, 2.005]}, "barrier_eV": [1.888, 1.824, 1.739, 1.634, 1.511]}, "uniaxial_stress_along_[1 0 0]": {"strain_%": [-1.0, 0.0, 1.0], "stress_GPa": [-2.36, 0.0, 2.48], "volume_change_per_unit_strain": 0.52, "lowest_form": {"change_in_formation_energy_meV": [18, 0, -17], "mean_distance_from_He_to_its_1_nearest_Hf_Å": [2.072, 2.08, 2.091]}, "saddle": {"change_in_formation_energy_meV": [68, 0, -71], "mean_distance_from_He_to_its_4_nearest_O_Å": [1.945, 1.955, 1.965]}, "barrier_eV": [1.788, 1.739, 1.685]}}, "run_times": ["r²SCAN relaxation and search for lower states of the perfect supercell, in the DFT code (144 atoms): 178 s on 16 vCPUs (AMD EPYC).", "r²SCAN relaxation and search for lower states, in the DFT code (145 atoms): 212 s on 16 vCPUs (AMD EPYC).", "r²SCAN relaxations and searches for lower states under strain of the perfect supercell, in the DFT code, 3 runs (144 atoms): 237 to 475 s each on 16 vCPUs (AMD EPYC).", "r²SCAN relaxations and searches for lower states under strain, in the DFT code (145 atoms): 1,082 s on 16 vCPUs (AMD EPYC).", "r²SCAN saddle search and search for lower states, in the DFT code (145 atoms): 911 s on 16 vCPUs (AMD EPYC).", "r²SCAN saddle searches and searches for lower states under strain, in the DFT code (145 atoms): 1,609 s on 16 vCPUs (Intel Xeon).", "HSE06 relaxation and search for lower states of the perfect supercell, in the DFT code (144 atoms): 42 s on one H200.", "HSE06 relaxation and search for lower states, in the DFT code (145 atoms): 36 s on one H200.", "HSE06 saddle search and search for lower states, in the DFT code (145 atoms): 42 s on one H200.", "PBEsol relaxation and search for lower states of the perfect supercell, in the DFT code (144 atoms): 105 s on 8 vCPUs (AMD EPYC).", "PBEsol relaxation and search for lower states, in the DFT code (145 atoms): 134 s on 8 vCPUs (Intel Xeon).", "PBEsol saddle search and search for lower states, in the DFT code (145 atoms): 222 s on 8 vCPUs (Intel Xeon)."]}